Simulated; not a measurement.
{"formula": "Re2C", "space_group": "P6_3/mmc", "property": "a first look at the mean thermal expansion and, from orthorhombic up, each axis's", "method": {"name": "quasi-harmonic phonons in a learned potential, starting from the crystal as relaxed in r²SCAN", "program": "the learned potential PET-OMat", "settings": {"potential": "PET-OMat"}, "run_in": "PET-OMat", "by_quantity": ["bulk modulus: PET-OMat, Reuss's bound at 300 K, on a structure that the potential relaxed and DFT didn't", "Grüneisen parameter: PET-OMat, quasi-harmonic to first order, on a structure that the potential relaxed and DFT didn't, at 300 K", "heat capacity: PET-OMat, quasi-harmonic to first order, at constant pressure, on a structure that the potential relaxed and DFT didn't, at 300 K", "linear thermal expansion: PET-OMat, quasi-harmonic to first order, on a structure that the potential relaxed and DFT didn't, at 300 K; a mean over directions", "mean linear thermal expansion: PET-OMat, quasi-harmonic to first order, on a structure that the potential relaxed and DFT didn't; a mean over directions"], "in_general": "The potential, not DFT, relaxes the crystal, whose phonons are calculated with it pulled and pushed. Grüneisen's relation gives the expansion, at the volume of 0 K. A potential's phonons can change erratically with strain. Which axis expands most is often wrong. The potential gives the forces and stresses. Our own scripts relax the crystal and take its compliance and force constants by finite differences, phonopy interpolates those, and the scripts sum over the modes.", "caveats": ["This first-order formula was chosen here over the full quasi-harmonic one because it matched measured expansions better, and this crystal may have been among those compared."]}, "structure": {"cell": {"a": 2.846, "c": 9.848}, "sites": [["Re", "4f", "1/3", "2/3", 0.6083], ["C", "2c", "1/3", "2/3", 0.25]], "relaxed_in": "r²SCAN", "starting_structure": "a calculated one from the Materials Project"}, "values": {"mean_linear_thermal_expansion_at_300_K_by_a_learned_potential_in_10⁻⁶/K": 4.4, "mean_linear_thermal_expansion_from_300_to_1000_K_by_a_learned_potential_in_10⁻⁶/K": 5.1, "mean_Grüneisen_parameter_at_300_K_by_a_learned_potential": 1.73, "thermal_pressure_coefficient_at_300_K_by_a_learned_potential_in_MPa/K": 4.88, "Reuss_bulk_modulus_at_300_K_by_a_learned_potential_in_GPa": "369.4 (and 376.6 at 0 K without vibrations)", "heat_capacity_at_constant_pressure_at_300_K_by_a_learned_potential_in_J/(K·mol_of_atoms)": 20.3, "thermal_expansion_along_a_at_300_K_by_a_learned_potential_in_10⁻⁶/K": 3.8, "thermal_expansion_along_b_at_300_K_by_a_learned_potential_in_10⁻⁶/K": 3.8, "thermal_expansion_along_c_at_300_K_by_a_learned_potential_in_10⁻⁶/K": 5.5}, "notes_on_the_results": {"notes": ["Thermal expansion, quasi-harmonic to first order, in the learned potential PET-OMat, which learned PBE. The potential itself relaxed the crystal, to 11.77 Å³ per atom, and every value here is for that structure, which DFT didn't relax. The phonons are on a dense mesh, with the crystal pulled and pushed a little. The axes are those of its cell in P6_3/mmc, with a = 2.87 and c = 9.87 Å. The values along them are very unsure: the length of our pulls alone can part two equivalent directions by 10 × 10⁻⁶/K, as it did when hcp Zr was treated as orthorhombic. It leaves out electrons, spins, defects, melting and other changes of phase, and any anharmonicity beyond the modes' shift with strain.", "At 300 K the mean linear coefficient is 4.4 × 10⁻⁶/K: 3.8 across c and 5.5 along c. The mean coefficient is 2.1 at 100 K, 3.6 at 200 K, 4.8 at 400 K, 5.0 at 500 K, 5.2 at 700 K, 5.3 at 1000 K and 5.4 at 1300 K, and averages 5.1 from 300 to 1000 K. The modes and the stiffness are kept as at 0 K, so a real crystal's coefficient usually rises further when hot.", "At 300 K the coefficient is the mean Grüneisen parameter, 1.73, times the heat capacity, 2.83 J/(K cm³), over three times the bulk modulus, 372.2 GPa by Reuss's bound, all at the volume that zero-point motion gives at 0 K. The first two multiply to the thermal pressure coefficient, by which the pressure rises at fixed volume: 4.88 MPa/K.", "The lowest third of the modes, at 149 cm⁻¹ on average and with 99% of their kinetic energy on Re, have a Grüneisen parameter of 1.55, and add 1.5 × 10⁻⁶/K to the mean coefficient. For the middle third (207 cm⁻¹, 100% on Re) those are 1.84 and 1.8, and for the highest (583 cm⁻¹, 98% on C) 1.86 and 1.1.", "If the cell were held, the thermal pressure would grow by 4.43 across c and 6.21 along c, in MPa/K. The compliances that turn that into strain, at the volume of 0 K, are S₁₁ + S₁₂ = 1.37, S₁₃ = −0.37 and S₃₃ = 1.42 per TPa.", "Zero-point motion changes the static crystal's volume by +0.37%, and warming to 300 K by a further +0.23%. That takes the bulk modulus from the static crystal's 376.6 GPa to 369.4. The heat capacity at 300 K is 20.1 J/(K·mol of atoms) at constant volume, and 20.3 at constant pressure."], "on_the_method": {"caveats": ["The phonons are on a dense mesh, with the crystal pulled and pushed a little. The axes are those of its cell in P6_3/mmc, with a = 2.87 and c = 9.87 Å. The values along them are very unsure: the length of our pulls alone can part two equivalent directions by 10 × 10⁻⁶/K, as it did when hcp Zr was treated as orthorhombic. It leaves out electrons, spins, defects, melting and other changes of phase, and any anharmonicity beyond the modes' shift with strain."]}}, "run_times": {"this_calculation": ["The learned potential PET-OMat, relaxation (6 atoms): 13 s on 4 vCPUs (AMD EPYC).", "The learned potential PET-OMat, relaxation, and quasi-harmonic phonons in supercells (6-atom unit cell): 1.7 min on 4 vCPUs (AMD EPYC).", "Together these used 7.6 vCPU-minutes."]}}